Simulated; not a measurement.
{"formula": "Mg2Pt9Sn", "space_group": "P4/mmm", "property": "electric field gradients and quadrupole couplings", "method": {"name": "r²SCAN", "program": "dft", "known_error": "These runs use's own PAW data, which differ from the ground state's."}, "notes": ["The gradients are for atoms at rest. Vzz is the tensor's principal value of largest size. A coupling is the size of eQVzz/h, for the isotope's tabulated quadrupole moment Q (Stone, IAEA, INDC(NDS)-0833, 2021). A site's number counts its element's sites in the structure's order.", "Spin–orbit coupling is left out, which can move the gradients at and beside Pt and Sn. In our tests it moved some heavy elements' by next to nothing, and Bi's in Bi₂Se₃ by over half."], "caution": "Some of these results are doubtful; see the notes after them.", "structure": {"cell": {"a": 3.954, "c": 11.921}, "sites": [["Mg", "2g", 0, 0, 0.3372], ["Pt", "1c", 0.5, 0.5, 0], ["Pt", "2e", 0, 0.5, 0.5], ["Pt", "2h", 0.5, 0.5, 0.3366], ["Pt", "4i", 0, 0.5, 0.1732], ["Sn", "1a", 0, 0, 0]], "relaxed_in": "r²SCAN", "starting_structure": "a calculated one from the Alexandria database"}, "values": {"sites": {"Mg": {"Vzz_1e21_V_per_m2": -0.02}, "Pt1": {"Vzz_1e21_V_per_m2": -13.5, "asymmetry": 0.0, "Vzz_axis": "along c"}, "Pt2": {"Vzz_1e21_V_per_m2": -6.25, "asymmetry": 0.46, "Vzz_axis": "at right angles to c"}, "Pt3": {"Vzz_1e21_V_per_m2": -6.83, "asymmetry": 0.0, "Vzz_axis": "along c"}, "Pt4": {"Vzz_1e21_V_per_m2": -10.8, "asymmetry": 0.21, "Vzz_axis": "at right angles to c"}, "Sn": {"Vzz_1e21_V_per_m2": 2.46, "asymmetry": 0.0}}}, "ground_state": {"method": "r²SCAN", "program": "dft", "energy_above_hull_meV_per_atom": 3, "magnetic_order": "none"}, "notes_on_the_results": {"notes": ["At Pt2, a coarser mesh of k-points changes the gradient by 5%.", "By Löwdin's projections in the DFT code, Pt1's d orbitals hold 9.07 electrons, and dxy + dx²−y² − (dxz + dyz)/2 − dz² is +0.01, with z along the axis of Vzz; Pt3's d orbitals hold 9.06 electrons, and dxy + dx²−y² − (dxz + dyz)/2 − dz² is +0.15, with z along the axis of Vzz; Pt4's d orbitals hold 9.07 electrons, and dxy + dx²−y² − (dxz + dyz)/2 − dz² is +0.09, with z along the axis of Vzz. These counts move charge from anions to cations, so they compare only between sites with like neighbours, and to about 0.03 electron. A positive imbalance makes Vzz more positive, but uneven p orbitals, which aren't counted, often outweigh it.", "The gradient at Pt1, Pt2, Pt3 and Pt4 is what is left of large parts that cancel.", "At Mg and Sn, a coarser mesh of k-points may change the gradient by up to a quarter, or by 0.04 × 10²¹ V/m² where it is small.", "We haven't compared a gradient at Pt1, Pt2, Pt3 and Pt4 with measurement, so the known error doesn't cover it.", "At Mg the asymmetry comes out as 0.00, and 25Mg's coupling and highest NQR line as 0.118 and 0.035 MHz. Only Vzz is given as a value, and it shows only that the gradient is near zero, since in a metal so small a one may be mostly the k-mesh's noise."]}, "run_times": {"this_property": ["r²SCAN single point with electric field gradients (12 atoms, 1,014 k-points): 47 s on 4 vCPUs (Intel Xeon).", "r²SCAN single point with electric field gradients on a coarser k-mesh as a check (12 atoms, 486 k-points): 14 s on 4 vCPUs (Intel Xeon).", "r²SCAN single point (12 atoms, 486 k-points): 42 s on 4 vCPUs (Intel Xeon).", "Together these used 6.9 vCPU-minutes."]}}